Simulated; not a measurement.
{"film": "amorphous SiO₂ of low density", "guest": "Rh", "charge": "0", "method": "Plane-wave PAW DFT in our DFT code, at Γ, in fixed periodic cells with one added atom of the guest. Many starts were proposed by a learned potential, and r²SCAN found every structure here, with a cutoff of 330 eV, coarse grids and a held total spin. Energies are single points at those structures, with a free spin and the program's search for lower electronic states, in r²SCAN, r²SCAN+rVV10 and PBEsol at 570 eV, and in HSE06 and DD-PBE0 at 510 eV. (The cutoffs are smooth, and the program's warnings quote their upper ends, 10% higher.) Another method may prefer another site, spin or path than r²SCAN's. DD-PBE0 is PBE0 with 1/ε∞ of exact exchange, here 0.51. A full shell with a wide gap was tested for a magnetic state only in r²SCAN. There is no spin–orbit coupling, and no thermal or zero-point term. A cell's highest filled and lowest empty Kohn–Sham levels are given where they lie at the guest, shifted for its images, which can put them outside the gap.", "cells": "The film is modelled by 5 periodic cells, with no surface, which were chosen from 12 for a low energy and a wide gap. Each was built from chosen groups, with no dangling bond, by Wooten, Winer and Weaire's bond switching on our own rough springs, at a chosen 1.8 g/cm³, so its chemistry is assumed, and a deposited film has more defects. The learned potential PET-MAD-S 1.6 then relaxed each, with or without a brief anneal, and kept whichever of 60 or more local disturbances lowered it, and r²SCAN+rVV10 relaxed it to zero stress. This record uses 2 of them.", "check_against_measurements": "This film and charge haven't been checked. In the method's main check, which it missed, singly charged ions' barriers in SiO₂ and As₂Se₃ were about a quarter too low. Six looser comparisons were from 56% too low to 31% too high, and four disputed or doubtful measurements were missed by factors of 2 to 9.", "known_errors": "Cells' barriers scatter by a median 21% of their mean. A missed chain leaves a barrier too high, and a missed site too low. Searched twice as hard from another seed, 11 barriers under 2.8 eV moved by a mean of 7% (37% at worst). Higher ones are usually too high: 11 moved by a mean of 12% (39% at worst), mostly downwards. The RPA, at r²SCAN's structures, differed from 113 full shells' barriers by a mean of 4%, and VASP's r²SCAN from 14 barriers by 1%. In cells four times as large, 9 barriers at charge +1 moved by a mean of 1.4%, and 3 other saddles weren't found again. Real films have rarer and deeper traps, and other defects, than a few small cells do.", "film_alone": {"atoms_in_a_cell": {"Si": 36, "O": 72}, "density_g_per_cm3": 1.97, "r²SCAN_permittivity_at_Γ_as_a_median_of_three_cells": {"static": 3.31, "optical": 1.98}, "gap_at_Γ_eV": {"r²SCAN": 6.48, "r²SCAN+rVV10": 6.36, "PBEsol": 5.73, "HSE06": 7.53, "DD-PBE0": 10.99}}, "definitions": "A cell's barrier is the highest top on the lowest chain of hops found that takes the guest from its lowest site to a site at least 10 Å away, and counts from the lowest site. The search, in r²SCAN, pulled the guest from the low sites in many directions, ran elastic bands between some of them, converged the saddles that mattered, and relaxed to both sides of each. The other methods were run only at the first site and r²SCAN's one or two highest tops, so they can miss their own highest. It's that atom's own barrier, with no field and no other defect. The charge is the whole cell's, and the barrier has no correction for its images. The film's strain energy is that of its atoms as they stand, with the guest taken away, over the untouched film. Its lasting change compares the last site with the first, each emptied and relaxed. Two of the film's atoms count as bonded up to 0.33 Å over their covalent radii's sum, unless both are Si, Ge, B or P and they share two or more N, O or C neighbours. A bond is listed as broken or made only if their distance also changes by over 0.5 Å, and a metal's contacts with metals, Si or Ge aren't listed.", "this_charge's_mean_energy_over_the_stablest_at_mid-gap_eV": {"r²SCAN": 0.09, "HSE06": 0.5}, "mean_barrier_eV": {"r²SCAN": 1.24, "r²SCAN+rVV10": 1.28, "PBEsol": 1.39, "HSE06": 1.07, "DD-PBE0": 0.98}, "methods_spread_percent_of_r²SCAN's": 33, "methods_agree_on_the_cells'_order": false, "rates": {"about": "log₁₀ of the rate a second of such a move, from each method's mean barrier, with an assumed prefactor of 10¹³ a second, no field, and the film and the charge unchanged. An error of 0.2 eV is 1.5 powers of ten at 400 °C.", "100 °C": {"r²SCAN": -3.7, "r²SCAN+rVV10": -4.3, "PBEsol": -5.8, "HSE06": -1.5, "DD-PBE0": -0.2, "r²SCAN's_slowest_and_fastest_cells": [-6.9, -0.5]}, "400 °C": {"r²SCAN": 3.7, "r²SCAN+rVV10": 3.4, "PBEsol": 2.6, "HSE06": 5.0, "DD-PBE0": 5.7, "r²SCAN's_slowest_and_fastest_cells": [2.0, 5.5]}}, "by_cell": {"cell 1": {"search": "250 pulls and 11 bands met 130 sites and 34 converged saddles, in 7,663 force calls, of which the last 3,970 gained little or nothing.", "barrier_eV": {"r²SCAN": 1.0, "r²SCAN+rVV10": 1.02, "PBEsol": 1.15, "HSE06": 0.96, "DD-PBE0": 1.04}, "r²SCAN": {"lowest_site": {"film's_bonds_changed": {"broken": {"Si–O": 1}}, "neighbours_Å": "O 1.93, O 2.10, Si 2.24", "guest's_Bader_charge_e": -0.02, "cell's_moment_μB": 1.0, "guest's_Hirshfeld_moment_μB": 0.87, "highest_filled_level": {"over_the_film's_valence_edge_eV": 2.6, "share_on_the_guest": 0.78}, "lowest_empty_level": {"over_the_film's_valence_edge_eV": 3.91, "share_on_the_guest": 0.8}, "film's_strain_energy_eV": 5.26, "atoms_within_3.6_Å_of_the_guest_xyz": "O 0.70 1.33 -1.22; O -0.93 -1.50 1.14; Si 1.69 -1.37 -0.51; O -1.02 2.53 0.46; Si 0.31 2.71 -0.53; Si -0.53 -2.86 0.25; O 1.03 -2.85 -0.13; O 2.55 1.15 1.57; O 3.08 -1.11 0.28; O 2.26 -1.50 -2.01; O -1.53 -2.86 -1.01; Si -1.59 -1.52 2.65"}, "highest_top": {"distance_from_the_lowest_site_Å": 5.8, "film's_bonds_changed_since_then": {"made": {"Si–O": 1}}, "neighbours_Å": "O 2.30, Si 2.31, O 2.36, O 2.44, O 2.52, Si 2.71", "guest's_Bader_charge_e": 0.02, "cell's_moment_μB": 1.0, "guest's_Hirshfeld_moment_μB": 0.89, "highest_filled_level": {"over_the_film's_valence_edge_eV": 3.76, "share_on_the_guest": 0.85}, "lowest_empty_level": {"over_the_film's_valence_edge_eV": 5.05, "share_on_the_guest": 0.73}, "film's_strain_energy_eV": 1.42, "atoms_within_3.6_Å_of_the_guest_xyz": "O -0.04 -0.57 -2.23; Si 1.59 -0.32 -1.64; O -1.31 -1.88 0.58; O 1.18 0.54 2.07; O 2.46 0.44 -0.37; Si 2.16 1.32 0.97; O -2.80 -0.09 -0.58; Si -2.76 -1.13 0.68; O 1.50 2.75 0.55; Si -0.66 -3.21 -0.15; Si 0.13 0.38 3.33; O 2.21 -1.85 -1.77; O -1.13 1.31 2.94; Si -0.94 -1.81 -2.76; O 0.93 -3.34 0.04"}, "hops": [{"top_eV": 0.8, "neighbours_at_the_top_Å": "O 2.23, O 2.23, Si 2.24, O 2.26", "next_site_eV": 0.45, "neighbours_there_Å": "O 2.23, O 2.24, Si 2.47", "guest_moves_Å": 1.8, "film's_largest_move_Å": 1.0}, {"top_eV": 0.96, "top_is": "the highest point of a pull or a band, as no saddle converged", "neighbours_at_the_top_Å": "O 2.42, Si 2.45, O 2.51", "next_site_eV": 0.63, "neighbours_there_Å": "O 2.06, O 2.28, Si 2.29, O 2.61, O 2.65", "guest_moves_Å": 5.2, "film's_largest_move_Å": 0.8, "lesser_sites_passed": 4}, {"top_eV": 1.0, "neighbours_at_the_top_Å": "O 2.30, Si 2.31, O 2.36, O 2.44, O 2.52, Si 2.71", "next_site_eV": 0.35, "neighbours_there_Å": "O 2.05, O 2.25, Si 2.28, O 2.57", "guest_moves_Å": 5.4, "film's_largest_move_Å": 0.8, "lesser_sites_passed": 6}, {"top_eV": 0.96, "top_is": "the highest point of a pull or a band, as no saddle converged", "neighbours_at_the_top_Å": "O 2.22, Si 2.26, O 2.29, O 2.54", "next_site_eV": 0.45, "neighbours_there_Å": "O 2.13, O 2.32, Si 2.39", "guest_moves_Å": 3.7, "film's_largest_move_Å": 0.6, "lesser_sites_passed": 3}, {"top_eV": 0.9, "neighbours_at_the_top_Å": "O 2.22, O 2.34, O 2.47", "next_site_eV": 0.63, "neighbours_there_Å": "O 2.29, Si 2.31, O 2.31, O 2.60", "guest_moves_Å": 2.6, "film's_largest_move_Å": 0.5, "lesser_sites_passed": 2}, {"top_eV": 0.97, "neighbours_at_the_top_Å": "O 2.12, Si 2.27", "next_site_eV": 0.71, "neighbours_there_Å": "O 2.11, Si 2.35, O 2.44", "guest_moves_Å": 2.6, "film's_largest_move_Å": 0.8}], "film's_bonds_changed_at_the_end": {"made": {"Si–O": 1}}, "lasting_change_in_the_film_eV": 0.0}}, "cell 2": {"search": "217 pulls and 7 bands met 145 sites and 32 converged saddles, in 8,452 force calls, of which the last 4,160 gained little or nothing.", "barrier_eV": {"r²SCAN": 1.47, "r²SCAN+rVV10": 1.54, "PBEsol": 1.63, "HSE06": 1.19, "DD-PBE0": 0.92}, "r²SCAN": {"lowest_site": {"film's_bonds_changed": {"broken": {"Si–O": 1}}, "neighbours_Å": "O 1.97, Si 2.20, O 2.23", "guest's_Bader_charge_e": 0.01, "cell's_moment_μB": 1.0, "guest's_Hirshfeld_moment_μB": 0.91, "highest_filled_level": {"over_the_film's_valence_edge_eV": 2.84, "share_on_the_guest": 0.73}, "lowest_empty_level": {"over_the_film's_valence_edge_eV": 4.13, "share_on_the_guest": 0.81}, "film's_strain_energy_eV": 4.74, "atoms_within_3.6_Å_of_the_guest_xyz": "O -0.63 -1.18 -1.44; Si 2.09 -0.68 -0.09; O 0.70 1.43 1.57; O 0.28 -2.63 1.34; O 2.79 -0.21 1.32; O 2.86 0.08 -1.30; O 0.29 2.01 -2.45; O -0.27 3.21 -0.06; Si 2.35 1.25 1.82; Si -0.01 -1.72 -2.79; O 2.35 -2.28 -0.17; Si -0.02 2.93 1.52; O -2.79 1.83 0.69; Si -0.72 2.97 -1.62"}, "highest_top": {"distance_from_the_lowest_site_Å": 5.6, "film's_bonds_changed_since_then": {"made": {"Si–O": 1}}, "neighbours_Å": "Si 2.36, O 2.40, O 2.49", "guest's_Bader_charge_e": 0.08, "cell's_moment_μB": 1.0, "guest's_Hirshfeld_moment_μB": 1.04, "highest_filled_level": {"over_the_film's_valence_edge_eV": 4.04, "share_on_the_guest": 0.88}, "lowest_empty_level": {"over_the_film's_valence_edge_eV": 5.26, "share_on_the_guest": 0.54}, "film's_strain_energy_eV": 0.69, "atoms_within_3.6_Å_of_the_guest_xyz": "Si 0.35 -2.31 0.30; O 0.94 -1.85 -1.21; O 1.19 -1.55 1.55; O -1.24 -2.62 0.49; O -2.81 -0.76 -0.66; O 2.42 0.08 -2.21; O 2.87 1.67 -0.11; Si -2.69 -1.93 0.48; Si 2.25 -1.53 -2.13"}, "hops": [{"top_eV": 1.09, "neighbours_at_the_top_Å": "O 2.23, O 2.29, Si 2.43, O 2.46", "next_site_eV": 0.61, "neighbours_there_Å": "O 2.04, Si 2.34, O 2.35", "guest_moves_Å": 1.9, "film's_largest_move_Å": 1.2, "lesser_sites_passed": 2}, {"top_eV": 1.06, "neighbours_at_the_top_Å": "Si 2.25, O 2.28, O 2.36, O 2.45", "next_site_eV": 0.62, "neighbours_there_Å": "O 2.06, O 2.25, Si 2.31, O 2.60", "guest_moves_Å": 2.0, "film's_largest_move_Å": 0.3, "lesser_sites_passed": 1}, {"top_eV": 0.93, "neighbours_at_the_top_Å": "Si 2.28, O 2.31, O 2.45, O 2.48", "next_site_eV": 0.65, "neighbours_there_Å": "O 2.18, Si 2.26, O 2.46", "guest_moves_Å": 1.6, "film's_largest_move_Å": 0.8, "lesser_sites_passed": 2}, {"top_eV": 1.47, "neighbours_at_the_top_Å": "Si 2.36, O 2.40, O 2.49", "next_site_eV": 0.83, "neighbours_there_Å": "O 1.93, O 2.21, Si 2.23", "guest_moves_Å": 4.0, "film's_largest_move_Å": 1.1, "lesser_sites_passed": 1}, {"top_eV": 1.39, "neighbours_at_the_top_Å": "O 2.34, O 2.60", "next_site_eV": 0.62, "neighbours_there_Å": "O 2.08, Si 2.25, O 2.27, O 2.64", "guest_moves_Å": 4.0, "film's_largest_move_Å": 1.1, "lesser_sites_passed": 3}, {"top_eV": 1.18, "neighbours_at_the_top_Å": "O 2.13, Si 2.34", "next_site_eV": 0.97, "neighbours_there_Å": "O 2.25, Si 2.32, O 2.36", "guest_moves_Å": 3.2, "film's_largest_move_Å": 0.7}], "film's_bonds_changed_at_the_end": {"made": {"Si–O": 1}}, "lasting_change_in_the_film_eV": 0.0}}}, "run_times": ["further relaxations at one charge, in r²SCAN at the searches' cutoff, in our DFT code, 2 runs (109 atoms): 163 to 187 s each on one H100.", "a stretch of the search for hops, in r²SCAN at the searches' cutoff, in our DFT code, 2 runs (109 atoms): 2,509 to 2,856 s each on one H100.", "single points in r²SCAN, with the search for lower states, in our DFT code, 6 runs (108 to 109 atoms): 267 to 839 s each on 8 vCPUs (AMD EPYC 9755, Intel Xeon 6975P-C).", "single points in r²SCAN, then r²SCAN+rVV10, then PBEsol, with the search for lower states, in our DFT code, 6 runs (109 atoms): 219 to 382 s each on 8 vCPUs (AMD EPYC 9755, Intel Xeon 6975P-C).", "single points in HSE06, then DD-PBE0, with the search for lower states, in our DFT code, 6 runs (109 atoms): 34 to 45 s each on one H100.", "relaxations of the film with the guest taken out, in r²SCAN at the searches' cutoff, in our DFT code, 2 runs (108 atoms): 152 to 571 s each on 4 vCPUs (AMD EPYC, Intel Xeon).", "bands that could complete a lower chain, in r²SCAN at the searches' cutoff, in our DFT code (109 atoms): 154 s on one H100."]}